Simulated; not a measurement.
{"formula": "BaFe2P2", "space_group": "I4/mmm", "property": "surface energy and work function", "of": {"face": "(1 0 1)", "termination": "P, with Fe at 0.36 Å beneath it as cut"}, "method": {"name": "r²SCAN on a slab", "program": "dft", "known_error": "In our r²SCAN tests on four faces of Fe and Ni, work functions were 0.25 to 1.0 eV too low, and Fe's mean surface energy matched measurement; other magnets' are untested."}, "notes": ["Those differ slightly, which adds to the error of any difference between the runs, and can by itself fail a check.", "The slab was started in the crystal's magnetic order, and no other was tried at the face.", "The surface stress is rough: in our test on one face of a metal, it went from 0.8 to 1.9 N/m with the mesh and the thickness.", "The moments are sizes, for each element's outermost atoms, however deep those lie. Each is within a sphere whose radius is about 0.4 of its atom's shortest bond, so a change in that bond at the face changes the value by that alone.", "The cut breaks 15.5 Ba–P (3.33 to 3.41 Å), 7.7 Fe–Fe (2.71 to 2.81 Å) and 7.7 Fe–P (2.31 Å) bonds per nm², for the two new faces together.", "The slab is bare and stoichiometric. A learned potential (PET-OMat) chose its cut and starting positions, from which r²SCAN relaxed it. A reconstruction may have been missed, and no other thickness was tried.", "The remaining notes are on the crystal's structure and ground state.", "In square sheets of Fe in tetrahedra, r²SCAN gives moments that are too large, and often a gap. Real crystals with such sheets are mostly metals, with smaller moments or, as in FeSe and LiFeAs, no magnetic order.", "r²SCAN can give a metal moments that are too large, or that the real one lacks, and can choose the wrong order."], "caution": "The crystal's structure or ground state is in some doubt; see the notes after the results.", "structure": {"cell": {"a": 3.899, "c": 12.69}, "sites": [["Ba", "2a", 0, 0, 0], ["Fe", "4d", 0, 0.5, 0.25], ["P", "4e", 0, 0, 0.3472]], "relaxed_in": "r²SCAN", "starting_structure": "a measured one from the Crystallography Open Database", "slab": {"atoms": 30, "thickness_A": 11.2, "surface_cell": {"a": 6.94, "b": 7.8, "gamma": 73.1}}}, "values": {"surface_energy_J_per_m2": 1.08, "work_function_eV": 4.34, "tensile_surface_stress_averaged_over_directions_N_per_m": 0.0, "outer_atoms_move_out_from_slab_middle_A": {"P": -0.03}, "moment_within_spheres_of_topmost_atoms_μB": {"Fe": 2.56}, "their_moment_within_spheres_in_the_crystal_μB": {"Fe": 2.55}}, "ground_state": {"method": "r²SCAN", "program": "dft", "energy_above_hull_meV_per_atom": 0, "magnetic_order": "antiferromagnetic"}, "notes_on_the_results": {"notes": ["Another cut of this face gives 1.06 J/m².", "The remaining notes are on the crystal's structure and ground state.", "Its volume ends 5% larger than in the measured structure from which it began, which is beyond the usual error.", "In its magnetic order, a distortion strains the crystal by up to 1.8%, which is averaged out in the structure that is given."]}, "run_times": {"this_property": ["The learned potential PET-OMat, first guess at the structure, which DFT may not use (10 atoms): 11 s on 4 vCPUs (AMD EPYC).", "The learned potential PET-OMat, screening and relaxations of candidate slabs, 3 runs (at most 96 atoms): from 51 s (1 face) to 2.3 min (12 faces) on 16 vCPUs (AMD EPYC), summing to 4.1 min.", "r²SCAN relaxation in a fixed cell, 4 runs (spin-polarised, cell with vacuum): from 72 s (30 atoms, 30 k-points, 6 steps) to 4.1 min (30 atoms, 30 k-points, 7 steps) on 16 vCPUs (AMD EPYC), summing to 8.4 min.", "r²SCAN single point (20 atoms, 100 k-points, spin-polarised, cell with vacuum): 3.1 min on 16 vCPUs (AMD EPYC).", "r²SCAN single point, 6 runs (spin-polarised): from 37 s (10 atoms, 1,100 k-points) to 4.0 min (30 atoms, 56 k-points, cell with vacuum) on 16 vCPUs, summing to 11 min.", "r²SCAN single point with band energies (30 atoms, 56 k-points, bands at 20 k-points, spin-polarised, cell with vacuum): 4.3 min on 16 vCPUs (AMD EPYC).", "Together these used 8.3 vCPU-hours.", "These runs were for 4 cuts of its faces together."]}}